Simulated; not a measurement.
{"formula": "NH4In(C2O4)2·2H2O", "space_group": "P6_222", "property": "electric field gradients and quadrupole couplings", "method": {"name": "r²SCAN+rVV10", "program": "dft", "known_error": "In our tests on 74 crystals, 83 quadrupole couplings of various elements lay typically 10% from the measured ones, and within 25% four times in five, though small ones can be far off."}, "notes": ["The gradients are for atoms at rest. Vzz is the tensor's principal value of largest size. A coupling is the size of eQVzz/h, for the isotope's tabulated quadrupole moment Q (Stone, IAEA, INDC(NDS)-0833, 2021). A site's number counts its element's sites in the structure's order.", "Spin–orbit coupling is left out, which can move the gradients at and beside In. In our tests it moved some heavy elements' by next to nothing, and Bi's in Bi₂Se₃ by over half.", "Our tests had no ²H, and no ¹⁴N in a molecule. Where water or a CH₃, NH₃ or NH₄ group turns, a measured coupling is an average, and can be far smaller.", "The remaining notes are on the crystal's structure and ground state.", "The gap in r²SCAN+rVV10 is typically 20 to 30% too narrow, by our tests."], "caution": "Some of these results are doubtful; see the notes after them.", "structure": {"cell": {"a": 8.958, "c": 11.408}, "sites": [["N", "3a", 0, 0, 0], ["H", "12k", 0.026, 0.1038, 0.281], ["H", "12k", 0.0997, 0.3585, 0.1787], ["In", "3c", 0.5, 0, 0], ["C", "6j", 0.2103, 0.4206, 0.5], ["C", "6j", 0.3099, 0.6198, 0.5], ["O", "6h", 0.2445, 0, 0.5], ["O", "12k", 0.0772, 0.3454, 0.5614], ["O", "12k", 0.2435, 0.5516, 0.7769]], "relaxed_in": "r²SCAN+rVV10", "starting_structure": "a calculated one from the Materials Project"}, "values": {"sites": {"N": {"Vzz_1e21_V_per_m2": -0.27, "asymmetry": 0.26, "isotope": "14N", "quadrupole_coupling_size_MHz": 0.132, "highest_NQR_line_MHz": 0.108}, "H1": {"Vzz_1e21_V_per_m2": 2.85, "asymmetry": 0.03, "isotope": "2H", "quadrupole_coupling_size_MHz": 0.197, "highest_NQR_line_MHz": 0.149}, "H2": {"Vzz_1e21_V_per_m2": 3.76, "asymmetry": 0.11, "isotope": "2H", "quadrupole_coupling_size_MHz": 0.26, "highest_NQR_line_MHz": 0.202}, "In": {"Vzz_1e21_V_per_m2": -5.25, "asymmetry": 0.49, "Vzz_axis": "at right angles to c", "isotope": "115In", "quadrupole_coupling_size_MHz": 98.0, "highest_NQR_line_MHz": 16.0}, "C1": {"Vzz_1e21_V_per_m2": 3.78, "asymmetry": 0.3}, "C2": {"Vzz_1e21_V_per_m2": 3.69, "asymmetry": 0.28}, "O1": {"Vzz_1e21_V_per_m2": -13.6, "asymmetry": 0.84, "isotope": "17O", "quadrupole_coupling_size_MHz": 8.4, "highest_NQR_line_MHz": 2.28}, "O2": {"Vzz_1e21_V_per_m2": -10.3, "asymmetry": 0.73, "isotope": "17O", "quadrupole_coupling_size_MHz": 6.36, "highest_NQR_line_MHz": 1.76}, "O3": {"Vzz_1e21_V_per_m2": -10.6, "asymmetry": 0.68, "isotope": "17O", "quadrupole_coupling_size_MHz": 6.55, "highest_NQR_line_MHz": 1.83}}}, "ground_state": {"method": "r²SCAN+rVV10", "program": "dft", "energy_above_hull_meV_per_atom": 42, "magnetic_order": "none"}, "notes_on_the_results": {"notes": ["By Löwdin's projections, In's p orbital along the axis of Vzz holds 0.38 electrons, and the two across it 0.35 each on average. These counts move charge from anions to cations, so they compare only between sites with like neighbours, and to about 0.03 electron. In our tests an imbalance of under 0.2 electron followed the gradient poorly.", "Where the asymmetry is near 1, Vzz's sign and axis say little."]}, "run_times": {"this_property": ["r²SCAN+rVV10 single point with electric field gradients (72 atoms, 100 k-points): 32 s on 16 vCPUs (AMD EPYC).", "r²SCAN+rVV10 single point (72 atoms, 100 k-points): 62 s on 16 vCPUs (AMD EPYC).", "Together these used 25 vCPU-minutes."]}}